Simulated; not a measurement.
{"formula": "H2ICl2", "space_group": "C2/c", "property": "relaxed structure and formation energy", "method": {"name": "r²SCAN+rVV10", "program": "dft", "known_error": "On molecular and organic crystals with hydrogen in our tests, none with a Hubbard U, it put 14 formation energies 0.1 eV per atom below their measured enthalpies, and made volumes 5% too small, on average. Its competing phases and elements may have used any of our builds. Put on one zero, their energies agreed within 0.13 meV per atom in nine of ten, but about one magnetic run in fifty ended in another state."}, "notes": ["The values with spin–orbit coupling rest on a further run, with no atom moved. All the others leave it out.", "The hull is built from a list of measured and predicted phases of these elements, in the same method. Most of those were relaxed by a learned potential and then loosely by DFT, which in a few left the potential's cell as it was.", "The formation energy leaves out zero-point energy, which matters with so much hydrogen.", "Our list of phases has no other structure of this formula, so none was compared."], "caution": "Some of these results are doubtful; see the notes after them.", "structure": {"cell": {"a": 11.764, "b": 8.848, "c": 5.566, "beta": 116}, "sites": [["H", "8f", 0.1574, 0.0342, 0.3873], ["I", "4e", 0, 0.5454, 0.25], ["Cl", "8f", 0.1505, 0.1261, 0.1985]], "relaxed_in": "r²SCAN+rVV10", "before_relaxation": {"source": "a calculated one from the Alexandria database", "space_group": "C2/c", "cell": {"a": 13.561, "b": 9.623, "c": 5.569, "beta": 108.73}, "sites": [["H", "8f", 0.1585, 0.0317, 0.3811], ["I", "4e", 0, 0.5445, 0.25], ["Cl", "8f", 0.1566, 0.117, 0.1965]]}}, "values": {"formation_energy_eV_per_atom": -0.463, "energy_above_hull_meV_per_atom": 43, "cohesive_energy_eV_per_atom": 2.21, "band_gap_eV": 0.0, "states_at_fermi_level_per_eV_per_atom": 0.07, "unenhanced_sommerfeld_coefficient_mJ_per_K2_per_mol_of_atoms": 0.17, "density_g_per_cm3": 2.55, "volume_Å3_per_atom": 26.04, "magnetic_order": "none", "formation_energy_with_spin_orbit_eV_per_atom": -0.463, "band_gap_with_spin_orbit_eV": 0.0, "states_at_fermi_level_with_spin_orbit_per_eV_per_atom": 0.07, "dimensions_of_bonding": 1, "is_polar": false, "nearest_neighbours_Å": {"H–Cl": 1.3, "I–I": 2.9}, "neighbours": {"H": "1 Cl at 1.30 Å, facing 1 Cl at 2.27 Å (Cl–H···Cl 175°)", "I": "2 I at 2.90 Å (148° apart)", "Cl": "1 H at 1.30 Å"}, "lowest_mixture_of_other_formulas": [{"formula": "HCl", "space_group": "Cmc2_1", "share_of_atoms": 0.8, "formation_energy_eV_per_atom": -0.632, "structure_is_from": "the Materials Project"}, {"formula": "I2", "share_of_atoms": 0.2}], "energy_above_that_mixture_meV_per_atom": 43}, "notes_on_the_results": {"notes": ["DFT reaches this structure both by itself and after a learned potential has taken the relaxation's first steps. No distortion of lower symmetry was looked for, except any that an order of spins or orbitals brings, so the crystal may be unstable against one.", "The states at the Fermi level are averaged over about 0.1 eV. Its bands overlap so little that this average may be what gives it most of them, so they and the Sommerfeld coefficient are only rough.", "The strongest bonds, judged by their lengths, form chains and separate HCl groups, and the shortest contact between those is H–Cl at 2.27 Å. That joins two of one kind of part, and not parts of different kinds. Between atoms other than H it is Cl–Cl at 3.57 Å.", "The formation energy is relative to H₂ molecules, solid I₂ and Cl₂ molecules.", "No moments survive from a start with parallel spins.", "Any gap is under 0.05 eV, as the valence and conduction bands touch or nearly do.", "With spin–orbit coupling it has no gap, as the valence and conduction bands touch. Without it there is none, as they overlap by at least 0.02 eV.", "Its bands, in r²SCAN+rVV10, touch or overlap only slightly, and that functional can close a real gap."]}, "run_times": {"relaxation_and_ground_state": ["The learned potential PET-MAD, first guess at the structure, which DFT may not use (10 atoms): 16 s on 4 vCPUs (AMD EPYC).", "r²SCAN+rVV10 single point, 3 runs (10 atoms): from 5 s (90 k-points, light settings) to 9 s (32 k-points, spin-polarised) on 4 vCPUs (AMD EPYC), summing to 21 s.", "r²SCAN+rVV10 single point (10 atoms, 90 k-points, spin-polarised, light settings): 9 s on 16 vCPUs (AMD EPYC).", "r²SCAN+rVV10 relaxation, 8 runs (10 atoms): from 8 s (320 k-points, 2 steps) to 24 s (147 k-points, spin-polarised, 10 steps) on 16 vCPUs, summing to 2.1 min.", "r²SCAN+rVV10 relaxation (10 atoms, 24 k-points, 4 steps): 6 s on 4 vCPUs (AMD EPYC).", "r²SCAN+rVV10 single point with band energies, 2 runs (10 atoms, 180 k-points): 6 s (bands at 15 k-points) and 7 s (bands at 259 k-points) on 16 vCPUs (AMD EPYC).", "r²SCAN+rVV10 single point with density of states (10 atoms, 90 k-points, 720-point k-mesh for the density of states): 10 s on 16 vCPUs (Intel Xeon).", "r²SCAN+rVV10+SOC single point with density of states (10 atoms, 90 k-points, 720-point k-mesh for the density of states): 33 s on 16 vCPUs (Intel Xeon).", "r²SCAN+rVV10+SOC single point with band energies (10 atoms, 90 k-points, bands at 11 k-points): 13 s on 16 vCPUs (Intel Xeon).", "Together these used 57 vCPU-minutes."]}}